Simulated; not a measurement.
{"formula": "TaNb6W5", "space_group": "Immm", "property": "Bader charges", "method": {"name": "r²SCAN, with Bader's analysis of the density", "program": "our DFT code", "known_error": "In our tests on over 100 crystals, our DFT code's and VASP's mean charges of an element differed by 0.01 e in the median, and by about 0.3 e at most, in perchlorates, where our DFT code's match a calculation with all the electrons."}, "notes": ["Sites are numbered by element in the order of the structure's list, and are given only where an element's atoms differ by 0.05 e or more.", "A Bader charge is not an oxidation state: in a salt it's usually smaller, and in an alloy it also counts how the atoms share the space.", "Our own script averages the atoms' charges, and gives any maximum of the density on a bond between two like atoms of a non-metal or metalloid to those atoms.", "Electrons between the atoms, as in an electride, count as an atom's unless the density has a maximum there.", "The values leave out spin–orbit coupling."], "structure": {"cell": {"a": 4.579, "b": 6.484, "c": 13.736}, "sites": [["Ta", "2a", 0, 0, 0], ["Nb", "4h", 0, 0.2459, 0.5], ["Nb", "8l", 0, 0.2521, 0.1684], ["W", "2d", 0.5, 0, 0.5], ["W", "4i", 0, 0, 0.333], ["W", "4j", 0.5, 0, 0.1655]], "relaxed_in": "r²SCAN", "starting_structure": "a calculated one from the Alexandria database"}, "values": {"mean_charges_e": {"Ta": 0.14, "Nb": 0.59, "W": -0.74}, "charges_of_unlike_sites_e": {"Nb1": 0.55, "Nb2": 0.62, "W1": -0.76, "W2": -0.69, "W3": -0.78}, "mean_basin_volumes_Å3": {"Ta": 17.2, "Nb": 14.7, "W": 19.7}}, "ground_state": {"method": "r²SCAN", "program": "our DFT code", "energy_above_hull_meV_per_atom": 35, "magnetic_order": "none"}, "repeats": [{"of": "Bader's analysis", "report": ["The program critic2 divided VASP's r²SCAN density of our DFT code's structure among the atoms by Bader's method.", "Bader charges, in e, as each element's mean: Ta +0.11, Nb +0.58 and W −0.71.", "Where an element's atoms differ, their charges by site are: Nb1 +0.53, Nb2 +0.60, W1 −0.73, W2 −0.66 and W3 −0.76."]}], "run_times": {"this_property": ["Our DFT code, r²SCAN single point with Bader charges (12 atoms, 480 k-points): 18 s on 16 vCPUs (AMD EPYC)."]}}